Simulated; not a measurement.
{"formula": "LaHf4N6", "space_group": "Cmcm", "property": "relaxed structure and formation energy", "method": {"name": "r²SCAN", "program": "dft", "known_error": "On compounds other than oxides and halides in our tests, it missed measured formation enthalpies by 0.06 eV per atom and volumes by 1.6% on average. Its competing phases and elements may have used any of our builds. Put on one zero, their energies agreed within 0.13 meV per atom in nine of ten, but about one magnetic run in fifty ended in another state."}, "notes": ["A learned potential took the relaxation's first steps, and DFT finished it. No distortion of lower symmetry was looked for, except any that an order of spins or orbitals brings, so the crystal may be unstable against one.", "The values with spin–orbit coupling rest on a further run, with no atom moved. All the others leave it out.", "The hull is built from a list of measured and predicted phases of these elements, in the same method. Most of those were relaxed by a learned potential and then loosely by DFT, which in a few left the potential's cell as it was.", "In our tests the cohesive energies of 22 transition metals missed by 0.4 eV per atom on average, and a compound carries its elements' errors in proportion.", "The states at the Fermi level are averaged over about 0.1 eV.", "A label such as Hf1 counts that element's sites, in the structure's order.", "The formation energy is relative to double hcp La, hcp Hf and N₂ molecules.", "Our list of phases has no other structure of this formula, so none was compared."], "structure": {"cell": {"a": 3.218, "b": 10.665, "c": 16.536}, "sites": [["La", "4c", 0, 0.1507, 0.25], ["Hf", "8f", 0, 0.1047, 0.6349], ["Hf", "8f", 0, 0.3694, 0.5464], ["N", "4a", 0, 0, 0], ["N", "4c", 0, 0.8251, 0.25], ["N", "8f", 0, 0.2699, 0.0813], ["N", "8f", 0, 0.4683, 0.653]], "relaxed_in": "r²SCAN", "before_relaxation": {"source": "a calculated one from the Alexandria database", "space_group": "Cmcm", "cell": {"a": 3.228, "b": 10.694, "c": 16.542}, "sites": [["La", "4c", 0, 0.1517, 0.25], ["Hf", "8f", 0, 0.104, 0.6345], ["Hf", "8f", 0, 0.3688, 0.5463], ["N", "4a", 0, 0, 0], ["N", "4c", 0, 0.8249, 0.25], ["N", "8f", 0, 0.2699, 0.0815], ["N", "8f", 0, 0.4679, 0.6535]]}}, "values": {"formation_energy_eV_per_atom": -1.919, "energy_above_hull_meV_per_atom": 0, "cohesive_energy_eV_per_atom": 7.2, "band_gap_eV": 0.0, "states_at_fermi_level_per_eV_per_atom": 0.1, "unenhanced_sommerfeld_coefficient_mJ_per_K2_per_mol_of_atoms": 0.24, "density_g_per_cm3": 10.96, "volume_Å3_per_atom": 12.9, "magnetic_order": "none", "formation_energy_with_spin_orbit_eV_per_atom": -1.916, "band_gap_with_spin_orbit_eV": 0.0, "states_at_fermi_level_with_spin_orbit_per_eV_per_atom": 0.1, "dimensions_of_bonding": 3, "is_polar": false, "nearest_neighbours_Å": {"Hf–N": 2.04, "La–N": 2.46}, "neighbours": {"La": "8 N (2 at 2.46, 4 at 2.60 and 2 at 3.07 Å), 2 La at 3.22 Å and 10 Hf (2 at 3.32, 4 at 3.61 and 4 at 3.74 Å) [1 more N at 3.47 Å]", "Hf1": "6 N at 2.04 to 2.49 Å, 7 Hf at 3.18 to 3.41 Å and 3 La (1 at 3.32 and 2 at 3.61 Å) [HfN₆ octahedron, uneven bonds, angles 80 to 99°]", "Hf2": "6 N (1 at 2.05, 4 at 2.26 and 1 at 2.36 Å), 10 Hf at 3.18 to 3.41 Å and 2 La at 3.74 Å [HfN₆ octahedron, uneven bonds, angles 86 to 97°]", "N1": "6 Hf (4 at 2.26 and 2 at 2.49 Å)", "N2": "2 Hf at 2.04 Å (137° apart) and 2 La at 2.46 Å", "N3": "5 Hf (2 at 2.26, 2 at 2.27 and 1 at 2.36 Å) and 1 La at 3.07 Å", "N4": "3 Hf (1 at 2.05 and 2 at 2.19 Å) and 2 La at 2.60 Å"}, "lowest_mixture_of_other_formulas": [{"formula": "LaHf3N5", "space_group": "Cmcm", "share_of_atoms": 0.818, "formation_energy_eV_per_atom": -1.892, "structure_is_from": "our own calculations"}, {"formula": "HfN", "space_group": "P6_3/mmc", "share_of_atoms": 0.182, "formation_energy_eV_per_atom": -1.918, "structure_is_from": "OQMD"}], "energy_above_that_mixture_meV_per_atom": -22}, "notes_on_the_results": {"notes": ["Through its 8 N, La shares faces with 2 La, edges with 10 Hf, and corners with 6 Hf. Through its 6 N, Hf1 shares edges with 3 La and 7 Hf, and corners with 2 La and 4 Hf (Hf–N–Hf 137 to 180°). Through its 6 N, Hf2 shares edges with 2 La and 10 Hf, and corners with 1 La and 4 Hf (Hf–N–Hf 171 to 180°).", "The HfN in the mixture lies 39 meV per atom below a measured form, which is in space group Fm-3m (COD 1539063).", "The relaxed crystal is itself among the listed phases, one from Alexandria.", "No lower state came from starting with parallel spins."]}, "run_times": {"relaxation_and_ground_state": ["The learned potential PET-MAD, first guess at the structure, which DFT may not use (22 atoms): 14 s on 4 vCPUs (Intel Xeon).", "r²SCAN single point, 4 runs (22 atoms): from 34 s (40 k-points, spin-polarised) to 67 s (225 k-points, spin-polarised, light settings) on 4 vCPUs (Intel Xeon 6975P-C), summing to 3.1 min.", "r²SCAN single point (22 atoms, 225 k-points, spin-polarised, light settings): 15 s on 16 vCPUs (AMD EPYC).", "r²SCAN relaxation, 2 runs (22 atoms): 1.9 min (300 k-points, 5 steps) and 2.8 min (160 k-points, 6 steps) on 4 vCPUs (Intel Xeon).", "r²SCAN single point with band energies (22 atoms, 160 k-points, bands at 170 k-points): 2.5 min on 4 vCPUs (Intel Xeon Platinum 8223CL).", "r²SCAN single point with density of states (22 atoms, 96 k-points, 768-point k-mesh for the density of states): 53 s on 4 vCPUs (AMD EPYC 9R45).", "r²SCAN+SOC single point with density of states (22 atoms, 96 k-points, 768-point k-mesh for the density of states): 96 s on 16 vCPUs (AMD EPYC).", "Together these used 75 vCPU-minutes."]}}